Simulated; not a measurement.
{"formula": "PbSe3", "space_group": "P2_1/m", "property": "relaxed structure and formation energy", "method": {"name": "r²SCAN+rVV10", "program": "dft", "known_error": "On layered crystals in our tests, it missed measured formation enthalpies by 0.08 eV per atom and volumes by 1.9% on average. Its competing phases and elements may have used any of our builds. Put on one zero, their energies agreed within 0.13 meV per atom in nine of ten, but about one magnetic run in fifty ended in another state."}, "notes": ["The values with spin–orbit coupling rest on a further run, with no atom moved. All the others leave it out. In our tests on four compounds of Pb, formation energies lay 0.12 eV per atom below measured enthalpies on average without the coupling, and 0.03 below with it.", "The hull is built from a list of measured and predicted phases of these elements, in the same method. Most of those were relaxed by a learned potential and then loosely by DFT, which in a few left the potential's cell as it was.", "Without spin–orbit coupling, which lowers free atoms of Tl, Pb, Bi and Po, the cohesive energy is too high.", "A label such as Se1 counts that element's sites, in the structure's order.", "The formation energy is relative to fcc Pb and trigonal Se.", "Our list of phases has no other structure of this formula, so none was compared.", "Without spin–orbit coupling, the gap in r²SCAN+rVV10 of a compound of Pb, Bi or Po can be far wider than the real one, as it is in PbTe and Bi₂Te₃."], "caution": "Some of these results are doubtful; see the notes after them.", "values": {"formation_energy_eV_per_atom": -0.242, "energy_above_hull_meV_per_atom": 93, "cohesive_energy_eV_per_atom": 3.04, "band_gap_eV": 0.3, "gap_is_direct": false, "least_direct_gap_eV": 0.36, "density_g_per_cm3": 6.25, "volume_Å3_per_atom": 29.52, "magnetic_order": "none", "formation_energy_with_spin_orbit_eV_per_atom": -0.198, "band_gap_with_spin_orbit_eV": 0.25, "least_direct_gap_with_spin_orbit_eV": 0.29, "dimensions_of_bonding": 2, "is_polar": false, "nearest_neighbours_Å": {"Se–Se": 2.19, "Pb–Se": 2.86}, "neighbours": {"Pb": "6 Se at 2.86 to 3.32 Å [PbSe₆ octahedron, uneven bonds, angles 71 to 99°]", "Se1": "4 Pb (2 at 2.86, 1 at 2.98 and 1 at 3.12 Å)", "Se2": "1 Se at 2.19 Å", "Se3": "1 Se at 2.19 Å and 2 Pb at 3.32 Å"}, "shortest_distances_of_other_pairs_Å": {"Pb–Pb": 3.97}, "lowest_mixture_of_other_formulas": [{"formula": "PbSe", "space_group": "Fm-3m", "share_of_atoms": 0.5, "formation_energy_eV_per_atom": -0.669, "structure_is_from": "the Materials Project"}, {"formula": "Se", "share_of_atoms": 0.5}], "energy_above_that_mixture_meV_per_atom": 93}, "structure": {"cell": {"a": 6.066, "b": 4.195, "c": 9.632, "beta": 105.53}, "sites": [["Pb", "2e", 0.2191, 0.25, 0.4126], ["Se", "2e", 0.6929, 0.25, 0.3772], ["Se", "2e", 0.7371, 0.25, -0.0548], ["Se", "2e", 1.0277, 0.25, 0.8506]], "relaxed_in": "r²SCAN+rVV10", "before_relaxation": {"source": "a calculated one from the Alexandria database", "space_group": "P2_1/m", "cell": {"a": 6.232, "b": 4.249, "c": 9.999, "beta": 95.04}, "sites": [["Pb", "2e", 0.2401, 0.25, 0.4066], ["Se", "2e", 0.7363, 0.25, 0.3994], ["Se", "2e", 0.7553, 0.25, 0.003], ["Se", "2e", 0.9886, 0.25, 0.8489]]}}, "notes_on_the_results": {"notes": ["DFT reaches this structure both by itself and after a learned potential has taken the relaxation's first steps. No distortion of lower symmetry was looked for, except any that an order of spins or orbitals brings, so the crystal may be unstable against one.", "With a gap as narrow as this crystal's, r²SCAN+rVV10 can put the wrong valley lowest, as it does in Ge.", "The crystal's relaxation moved far from the starting structure.", "Through its 6 Se, Pb shares edges with 6 Pb, and corners with 2 Pb (Pb–Se–Pb 168°).", "The strongest bonds, judged by their lengths, form layers and separate Se₂ groups, and the shortest contact between those is Se–Se at 2.97 Å. That joins two of one kind of part, and not parts of different kinds.", "No moments survive from a start with parallel spins.", "The band gap is indirect, from a point near k = (0.43, 0.24, −0.05) to a point near k = (0.32, 0, −0.37). The least direct gap lies at a point near k = (0.39, 0, −0.44). Here k is in the reciprocal axes of the conventional cell.", "Spin–orbit coupling changes the gap by at most a third, and on average narrows the direct gaps by under a third of the least one, so the bands are taken not to be inverted by it."]}, "run_times": {"relaxation_and_ground_state": ["The learned potential PET-MAD, first guess at the structure, which DFT may not use (8 atoms): 13 s on 4 vCPUs (Intel Xeon).", "r²SCAN+rVV10 single point, 3 runs (8 atoms): from 7 s to 10 s (both of those: 36 k-points, spin-polarised) on 4 vCPUs, summing to 24 s.", "r²SCAN+rVV10 relaxation, 5 runs (8 atoms): from 17 s (36 k-points, 7 steps) to 59 s (72 k-points, 11 steps) on 4 vCPUs, summing to 3.4 min.", "r²SCAN+rVV10 single point with band energies, 5 runs (8 atoms, 100 k-points): from 11 s (bands at 25 k-points) to 24 s (bands at 178 k-points) on 4 vCPUs, summing to 79 s.", "r²SCAN+rVV10+SOC single point with band energies, 2 runs (8 atoms, 48 k-points): 24 s (bands at 17 k-points) and 53 s (with a search for the band edges over many further k-points) on 4 vCPUs.", "Together these used 26 vCPU-minutes."]}}